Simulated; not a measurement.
{"formula": "Ta3Ge2", "space_group": "P4/mbm", "property": "orbital make-up of the electronic states", "method": {"name": "r²SCAN, with Löwdin's projections of the states", "program": "our DFT code", "known_error": "In our tests on 61 crystals, our DFT code and VASP agreed within 0.05 eV on a centre and 1 point on a share nine times in ten, but another choice of orbitals often changes a share by 10 to 60% of itself, and typically moves a centre by 0.1 eV, or by 0.3 for an early metal's d and 0.7 for a metal's p."}, "notes": ["Our DFT code projects the states on free atoms' orbitals, made orthogonal by Löwdin's method, and our own script averages over energy, so counts and shares are approximate.", "A shell's centre is the mean energy of the middle 80% of its filled states, over all its element's atoms, and its marks are the means around their 10% and 90% points. Its count includes its share of the bonds, so a formally empty shell has one too.", "Energies are from the Fermi level, and states are counted down to −17 eV. A shell may have gaps between its marks, so its centre is a mean and needn't be a level. Weight in a distant band can pull a mark far out, and the centre too.", "Densities of states are of both spins, and are converged to about 5%, except beside narrow peaks and in dips. Those at the Fermi level are averaged over about 0.1 eV, so beside a steep edge they take in its tail.", "The rest of the states lies in shells that aren't named, such as most elements' outer s, or in no orbital, as between the atoms. Most metals' empty p shells aren't projected on, so their neighbours' counts and shares take in part of that weight.", "These states are calculated without spin–orbit coupling, which would split Ta 5d."], "structure": {"cell": {"a": 6.814, "c": 3.548}, "sites": [["Ta", "2a", 0, 0, 0], ["Ta", "4h", 0.1663, 0.6663, 0.5], ["Ge", "4g", 0.3658, 0.8658, 0]], "relaxed_in": "r²SCAN", "starting_structure": "a calculated one from the Open Quantum Materials Database"}, "values": {"filled_shells": {"Ta 5d": {"electrons_per_atom": 4.1, "centre_eV": -3.01, "lower_mark_eV": -7.0, "upper_mark_eV": -0.8}, "Ge 4s": {"electrons_per_atom": 1.2, "centre_eV": -10.56, "lower_mark_eV": -12.5, "upper_mark_eV": -6.7}, "Ge 4p": {"electrons_per_atom": 2.9, "centre_eV": -4.72, "lower_mark_eV": -7.9, "upper_mark_eV": -2.4}}, "states_at_the_fermi_level_per_eV_per_atom": 0.53, "mean_states_per_eV_per_atom_in_ranges_from_the_fermi_level": {"−1.5 to 0 eV": 0.35, "−0.3 to 0 eV": 0.53, "0 to 0.3 eV": 0.47, "0 to 1.5 eV": 0.6}, "shares_at_the_fermi_level_percent": {"Ta 5d": 85, "Ge 4p": 8, "Ge 4s": 1, "the rest": 5}, "states_at_the_fermi_level_per_eV_per_atom_of_its_element": {"Ta 5d": 0.75, "Ge 4s": 0.013, "Ge 4p": 0.11}}, "ground_state": {"method": "r²SCAN", "program": "our DFT code", "energy_above_hull_meV_per_atom": 77, "magnetic_order": "none"}, "notes_on_the_results": {"notes": ["Within 1.5 eV of the Fermi level the density of states, per eV and atom and averaged over about 0.1 eV, is highest (0.76) at +0.90 eV. Within 1.5 eV of the Fermi level it is lowest (0.21) at −0.50 eV."]}, "run_times": {"this_property": ["Our DFT code, r²SCAN single point with density of states (10 atoms, 250 k-points, 1,900-point k-mesh for the density of states): 19 s on 16 vCPUs (AMD EPYC)."]}}